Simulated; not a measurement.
{"material": "A free film of α (corundum, R-3c) Al2O3 with (0001) faces, 12 layers of cations thick, at its crystal's own lattice, bare", "series": ["A free film of α (corundum, R-3c) Al2O3 with (0001) faces, at its crystal's own lattice, bare. What changes is the thickness."], "method": "Plane-wave PAW DFT in VASP 6.6.1, with static nuclei and a 600 eV cutoff, on a neutral periodic film of Al24O36 with 14 Å of vacuum and a dipole correction. It was cut from the crystal's r²SCAN+rVV10 structure (indexed on a cell of 4.750, 4.750 and 12.963 Å at 90.0°, 90.0° and 120.0°), with a face of 4.750 × 4.750 Å at 60.0°. Energies are on a 3×3 k-mesh. Levels are on a 4×4 one with Γ, which can miss a band's edge, and so are HSE06's energies, as differences from r²SCAN+rVV10's. One-shot HSE06 is HSE06's energy and levels on r²SCAN+rVV10's orbitals, without self-consistency. There is no vibrational energy, substrate or electrode. The learned potential PET-MAD, with an electrostatic term of ours, relaxed 577 arrangements of a face on 3 cuts of the crystal, with the inside held, and then 20 whole films. With its steps, r²SCAN+rVV10 relaxed 1 structure. No larger cell was searched, and no other phase unless the film fell into it. Every atom was free, with no symmetry. The other functionals' values are single points on that structure and on its crystal's. By our own marks, a film keeps its phase if at most a twentieth of its middle layers' bonds break, as few are new, and as vectors they lie within 0.35 Å of the crystal's on average. A bond that moves by over 1.2 Å counts as broken.", "known_errors": ["r²SCAN+rVV10's bare surface energies, as means over Wulff shapes, against 17 measured on oxides, nearly all by calorimetry on powders: 28% off on average (our mark is 25%), and 7 are too large in size; the changes between them are 79% off (mark 50%), and 37 of 49 go the right way. This missed our marks. The measurements disagree too: monoclinic ZrO2 has 3.45 J/m² by its heat of solution (Radha et al., 2009), and 1.93 by that of adsorbing water (Drazin and Castro, 2015).", "r²SCAN+rVV10's shifts of the outer atoms, against 18 from diffraction on TiO2, Al2O3, MgO and ZnO: 64% off on average (our mark is 40%), and 12 are too large in size; 16 of 18 have the right sign. This missed our marks.", "The crystals' ionisation energies in HSE06, one-shot or self-consistent, against 9 from photoemission on oxides and GaN: 7% off on average (our mark is 10%), and 3 are too large in size; the changes between them are 71% off (mark 50%), and 24 of 27 go the right way. This missed our marks.", "A search with twice the effort, from another seed, found a lower form, by over 0.02 J/m², in 0 of 40 bare films that keep their phase. The largest gain was 0.00 J/m², or 0% of their mean surface energy.", "The records give the forms so found, but a film with no such start may have missed as much.", "In PBEsol, Quantum ESPRESSO's energies for each area differ from VASP's by 1.1% on average, in 82 of our bare films.", "On average over the 27 of our bare Al2O3 films that had both, one-shot HSE06 differs from self-consistent HSE06 by 0.2% in the energy for each area, +0.06 eV (+0.8%) in the ionisation energy and -0.01 eV (-0.2%) in the gap."], "thickness_at_the_crystal's_density_nm": 2.59, "r²SCAN+rVV10_phase": "Of the 72 bonds that its middle has as cut, it has broken 0, and it has made 0 new. As vectors they lie 0.00 Å from the crystal's. The coordination there is 5.8. So it keeps its phase.", "energies": {"about": "The film's energy over that of its crystal, for the area of its two faces, so it's their mean.", "surface_energy_J_per_m2": {"r²SCAN+rVV10": 2.15, "r²SCAN": 1.916, "PBEsol": 1.85, "LDA": 2.025, "one-shot HSE06": 1.74, "spread_as_percent_of_the_main_value": 19}, "the_compound's_usual_phase": "α (corundum, R-3c)", "the_film's_energy_over_that_phase's_crystal_meV_per_cation": {"r²SCAN+rVV10": 218.4, "r²SCAN": 194.7, "PBEsol": 188.0, "LDA": 205.8, "one-shot HSE06": 176.8}}, "r²SCAN+rVV10_stress": {"about": "The film's stress beyond its crystal's, as the mean of its two faces. It's positive where a face would shrink, and x is along the cell's first axis.", "surface_stress_N_per_m": {"xx": -4.39, "yy": -4.38, "xy": 0.0}}, "levels_eV": {"the_top's_vacuum_over_the_bottom's": {"r²SCAN+rVV10": 0.0, "r²SCAN": 0.0, "PBEsol": 0.0, "LDA": 0.0}, "about_the_edges": "Against the vacuum beside each face. The film's own edges are its last filled and first empty levels, wherever in the film they lie. The crystal's edges are those of the bulk, placed by the mean potential at the middle layers' cations, so they leave out surface states and confinement.", "the_film's_own_edges": {"r²SCAN+rVV10": {"top": {"ionisation_energy": 6.65, "electron_affinity": 1.24}, "bottom": {"ionisation_energy": 6.65, "electron_affinity": 1.24}, "gap": 5.41}, "one-shot HSE06": {"top": {"ionisation_energy": 7.48, "electron_affinity": 1.19}, "bottom": {"ionisation_energy": 7.48, "electron_affinity": 1.19}, "gap": 6.29}}, "the_crystal's_edges": {"r²SCAN+rVV10": {"top": {"ionisation_energy": 6.73, "electron_affinity": -0.46}, "bottom": {"ionisation_energy": 6.73, "electron_affinity": -0.46}, "gap": 7.19}, "one-shot HSE06": {"top": {"ionisation_energy": 7.54, "electron_affinity": -0.59}, "bottom": {"ionisation_energy": 7.54, "electron_affinity": -0.59}, "gap": 8.14}}}, "r²SCAN+rVV10_structure": {"about": "Coordinations are Hoppe's effective ones, with their weighted bond lengths. An anion's charge is Bader's, with its hydrogens'. A face's anions are those down to 1.2 Å under its outer layer of cations. As cut, each layer has cations at more than one height, and the spacings are between the layers' mean heights, not between single planes.", "space_group_within_0.05_A": "P-3", "its_cut_leaves_two_like_faces": true, "the_crystal": {"coordination": 5.8, "bond_A": 1.899, "bader_charge_e": 2.52, "anions": ["6 O on 4 cations at 1.91 Å, -1.68 e"]}, "layers_of_cations_from_the_top": {"coordination": [4.3, 5.9, 5.8, 5.8, 5.8, 5.8, 5.8, 5.8, 5.8, 5.8, 5.9, 4.3], "bond_A": [1.798, 1.901, 1.903, 1.899, 1.899, 1.899, 1.899, 1.899, 1.899, 1.903, 1.901, 1.798], "bader_charge_e": [2.48, 2.52, 2.52, 2.52, 2.52, 2.52, 2.52, 2.52, 2.52, 2.52, 2.52, 2.48]}, "spacings_between_them_A": [2.23, 2.175, 2.157, 2.162, 2.162, 2.162, 2.157, 2.175, 2.23], "their_changes_from_the_crystal's_percent": [-20.5, 3.2, 0.7, -0.2, 0.1, 0.1, 0.1, -0.2, 0.7, 3.2, -20.5], "each_face's_anions_and_any_foreign_ones_inside": {"top": ["3 O on 3 cations at 1.79 Å, -1.65 e"], "bottom": ["3 O on 3 cations at 1.79 Å, -1.65 e"]}, "cell_A": [[4.75, 0.0, 0.0], [2.375, 4.113, 0.0], [0.0, 0.0, 38.1]], "fractional_positions": {"Al": "0.3382 0.3295 0.8158; 0.6716 0.6628 0.7891; 0.0049 0.9962 0.7821; 0.3384 0.3295 0.7326; 0.6718 0.6628 0.7209; 0.0050 0.9961 0.6767; 0.3385 0.3294 0.6637; 0.6717 0.6628 0.6198; 0.0050 0.9961 0.6072; 0.3384 0.3294 0.5631; 0.6717 0.6626 0.5505; 0.0049 0.9960 0.5063; 0.3382 0.3294 0.4937; 0.6715 0.6627 0.4496; 0.0048 0.9960 0.4370; 0.3382 0.3293 0.3928; 0.6716 0.6626 0.3802; 0.0048 0.9960 0.3363; 0.3381 0.3293 0.3233; 0.6713 0.6627 0.2791; 0.0046 0.9961 0.2674; 0.3377 0.3295 0.2179; 0.6711 0.6628 0.2110; 0.0044 0.9961 0.1842", "O": "0.9892 0.3198 0.8121; 0.3285 0.6882 0.8120; 0.6969 0.9806 0.8120; 0.9830 0.6622 0.7557; 0.6711 0.3520 0.7557; 0.3608 0.9742 0.7557; 0.6443 0.0222 0.6985; 0.3397 0.6354 0.6985; 0.0311 0.3308 0.6985; 0.3112 0.9961 0.6418; 0.6989 0.3023 0.6418; 0.0050 0.6900 0.6418; 0.6717 0.9691 0.5851; 0.3654 0.6627 0.5851; 0.9780 0.3564 0.5851; 0.0320 0.6357 0.5284; 0.3383 0.0230 0.5284; 0.6446 0.3294 0.5284; 0.3112 0.6897 0.4716; 0.6986 0.9960 0.4716; 0.0049 0.3024 0.4716; 0.3652 0.9690 0.4149; 0.6715 0.3563 0.4149; 0.9779 0.6627 0.4149; 0.6443 0.0231 0.3582; 0.3382 0.6354 0.3582; 0.0320 0.3293 0.3582; 0.6988 0.3032 0.3015; 0.0034 0.6901 0.3015; 0.3119 0.9947 0.3015; 0.3598 0.6633 0.2443; 0.9820 0.3514 0.2443; 0.6718 0.9736 0.2443; 0.3534 0.0058 0.1880; 0.6457 0.3451 0.1880; 0.0141 0.6374 0.1880"}}, "notes_on_the_results": {"doubts": ["A triplet of the film was tried, and didn't converge."]}, "run_times": ["a crystal's r²SCAN+rVV10 relaxation in VASP, with steps from PET-MAD (10 atoms): 409 s on 8 vCPUs (AMD EPYC).", "a search of the faces with the learned potential PET-MAD, 4 runs (60 atoms): 121 to 236 s each on 16 vCPUs (AMD EPYC, Intel Xeon).", "a film's r²SCAN+rVV10 relaxation in VASP, with steps from PET-MAD (60 atoms): 498 s on 16 vCPUs (Intel Xeon).", "relaxations with the learned potential PET-MAD (60 atoms): 31 s on 8 vCPUs (AMD EPYC).", "a film's single points in VASP, in r²SCAN+rVV10, r²SCAN, PBEsol and the LDA, with Bader's charges by critic2 (60 atoms): 639 s on 16 vCPUs (AMD EPYC).", "a film's single point in VASP, as a triplet, with no result: 7,912 s on 16 vCPUs (AMD EPYC).", "a film's one-shot HSE06 single point in VASP, after one in r²SCAN+rVV10 (60 atoms): 673 s on 32 vCPUs (AMD EPYC).", "a crystal's single points in VASP, in r²SCAN+rVV10, r²SCAN, PBEsol and the LDA, with Bader's charges by critic2, 2 runs (10 atoms): 139 to 185 s each on 8 vCPUs (AMD EPYC).", "a crystal's one-shot HSE06 single point in VASP, after one in r²SCAN+rVV10 (10 atoms): 135 s on 16 vCPUs (AMD EPYC).", "a crystal's one-shot HSE06 single point in VASP, after one in r²SCAN+rVV10 (10 atoms): 212 s on 8 vCPUs (AMD EPYC)."]}